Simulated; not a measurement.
{"formula": "La2GeSb", "space_group": "Cmcm", "property": "orbital make-up of the electronic states", "method": {"name": "r²SCAN+rVV10, with Löwdin's projections of the states", "program": "our DFT code", "known_error": "In our tests on 61 crystals, our DFT code and VASP agreed within 0.05 eV on a centre and 1 point on a share nine times in ten, but another choice of orbitals often changes a share by 10 to 60% of itself, and typically moves a centre by 0.1 eV, or by 0.3 for an early metal's d and 0.7 for a metal's p."}, "notes": ["Our DFT code projects the states on free atoms' orbitals, made orthogonal by Löwdin's method, and our own script averages over energy, so counts and shares are approximate.", "A shell's centre is the mean energy of the middle 80% of its filled states, over all its element's atoms, and its marks are the means around their 10% and 90% points. Its count includes its share of the bonds, so a formally empty shell has one too.", "Energies are from the Fermi level, and states are counted down to −12 eV, or −17 for La 5d, Ge 4s, Ge 4p, Sb 5s and Sb 5p. A shell may have gaps between its marks, so its centre is a mean and needn't be a level. Weight in a distant band can pull a mark far out, and the centre too.", "Densities of states are of both spins, and are converged to about 5%, except beside narrow peaks and in dips. Those at the Fermi level are averaged over about 0.1 eV, so beside a steep edge they take in its tail.", "The rest of the states lies in shells that aren't named, such as most elements' outer s, or in no orbital, as between the atoms. Most metals' empty p shells aren't projected on, so their neighbours' counts and shares take in part of that weight.", "The d shell of La is wide enough to take in part of the neighbours' states, so its weight in the filled states and at the Fermi level can be too high.", "The f shell of La is empty in the free atom, so its count is mixed in from other states, and its weight in the filled states and at the Fermi level depends much on the projection.", "These states are calculated without spin–orbit coupling, which would split Sb 5p."], "structure": {"cell": {"a": 4.654, "b": 24.632, "c": 4.347}, "sites": [["La", "4c", 0, 0.0608, 0.25], ["La", "4c", 0, 0.3183, 0.25], ["Ge", "4c", 0, 0.4623, 0.25], ["Sb", "4c", 0, 0.1876, 0.25]], "relaxed_in": "r²SCAN+rVV10", "starting_structure": "a calculated one from the Alexandria database"}, "values": {"filled_shells": {"La 5d": {"electrons_per_atom": 2.1, "centre_eV": null, "lower_mark_eV": null, "upper_mark_eV": -0.3}, "La 4f": {"electrons_per_atom": 0.1, "centre_eV": -1.64, "lower_mark_eV": -4.6, "upper_mark_eV": -0.4}, "Ge 4s": {"electrons_per_atom": 1.4, "centre_eV": -8.13, "lower_mark_eV": -9.6, "upper_mark_eV": -5.9}, "Ge 4p": {"electrons_per_atom": 2.8, "centre_eV": -2.13, "lower_mark_eV": -4.3, "upper_mark_eV": -1.0}, "Sb 5s": {"electrons_per_atom": 1.5, "centre_eV": -8.87, "lower_mark_eV": -9.2, "upper_mark_eV": -8.4}, "Sb 5p": {"electrons_per_atom": 3.6, "centre_eV": -2.09, "lower_mark_eV": -3.1, "upper_mark_eV": -1.3}}, "states_at_the_fermi_level_per_eV_per_atom": 0.5, "mean_states_per_eV_per_atom_in_ranges_from_the_fermi_level": {"−1.5 to 0 eV": 0.48, "−0.3 to 0 eV": 0.58, "0 to 0.3 eV": 0.5, "0 to 1.5 eV": 0.7}, "shares_at_the_fermi_level_percent": {"La 5d": 67, "Ge 4p": 17, "La 4f": 6, "Sb 5p": 4, "Ge 4s": 1, "the rest": 5}, "states_at_the_fermi_level_per_eV_per_atom_of_its_element": {"La 5d": 0.67, "La 4f": 0.059, "Ge 4s": 0.023, "Ge 4p": 0.34, "Sb 5s": 0.002, "Sb 5p": 0.077}}, "ground_state": {"method": "r²SCAN+rVV10", "program": "our DFT code", "energy_above_hull_meV_per_atom": 73, "magnetic_order": "none"}, "notes_on_the_results": {"notes": ["Part of La 5d lies far down, among the s bands, which pull its lower mark down to −7.0 eV, and can pull its centre too, which comes out at −2.10 eV, so neither is given as a value.", "Within 1.5 eV of the Fermi level the density of states, per eV and atom and averaged over about 0.1 eV, is highest (1.26) at the lower end of that range. Within 1.5 eV of the Fermi level it is lowest (0.089) at −0.60 eV."]}, "run_times": {"this_property": ["Our DFT code, r²SCAN+rVV10 single point with density of states (8 atoms, 8×8×8 k-mesh, 2,940-point k-mesh for the density of states): 60 s on 16 vCPUs (AMD EPYC)."]}}